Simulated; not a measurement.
{"formula": "AuIrS2", "space_group": "R-3m", "property": "large polarons", "method": {"name": "r²SCAN, by Fröhlich's model and Feynman's solution of it, from the band masses, the Born charges and the vibrations at Γ", "program": "dft", "known_error": "In our tests on six simple semiconductors and halides, the electrons' coupling lay within 20% of the value that follows from measurements in five (listed by Devreese, arXiv:cond-mat/0004497) and was half of it in CuCl (whose measured phonon we took from memory), and holes, edges of d or f bands and compounds of Pb, Bi or Po weren't tested."}, "notes": ["Spin–orbit coupling is left out. Where an edge is made of the levels of Au or Ir, other than s levels, it can change that carrier's mass severalfold, and the other values change with the mass.", "Masses are in electron masses, at the polar phonons' energy from each band edge, and α is the Fröhlich coupling. The model leaves out short-range forces, which can trap a carrier whatever its α.", "Here k is in the reciprocal vectors of the cell that is given.", "The remaining notes are on the crystal's structure and ground state.", "The gap in r²SCAN is typically 20 to 30% too narrow, by our tests."], "caution": "Some of these results are doubtful; see the notes after them.", "structure": {"cell": {"a": 3.582, "c": 20.759}, "sites": [["Au", "3a", 0, 0, 0], ["Ir", "3b", 0, 0, 0.5], ["S", "6c", 0, 0, 0.1109]], "relaxed_in": "r²SCAN", "starting_structure": "a calculated one from the Open Quantum Materials Database"}, "values": {"electron_frohlich_coupling": 0.049, "electron_polaron_binding_meV": 0.67, "electron_polaron_mass_m_e": 0.39, "hole_frohlich_coupling": 0.067, "hole_polaron_binding_meV": 0.89, "hole_polaron_mass_m_e": 0.62, "mean_longitudinal_polar_phonon_meV": 14}, "ground_state": {"method": "r²SCAN", "program": "dft", "energy_above_hull_meV_per_atom": 0, "magnetic_order": "none"}, "notes_on_the_results": {"notes": ["ε∞ is 10.81 and ε₀ is 11.1, and 1/ε∞ − 1/ε₀, as a mean over directions, is 0.00240. The longitudinal polar modes that screen most lie between 10 and 19 meV.", "Electrons, at a point near k = (0, 0.31, 0.86): the conductivity mass is 0.39, and α uses ⟨√m⟩² = 0.40. Summed over the polar modes, α is 0.05, and with a mean phonon of 14 meV the length √(ħ/2mω) is 26.4 Å. The polaron is bound by 0.67 meV, and its mass is 0.39.", "Holes, at a point near k = (0, 0.17, 1.32): the conductivity mass is 0.62, and α uses ⟨√m⟩² = 0.72. Summed over the polar modes, α is 0.07, and with a mean phonon of 13 meV the length √(ħ/2mω) is 19.9 Å. The polaron is bound by 0.89 meV, and its mass is 0.62. With the band's anisotropy, the coupling is taken to add to the polaron's mass as α = 0.08 would in a round band. By direction and band, the masses run from about 0.33 to 2.4 or more, so one mass stands for them only roughly.", "With so narrow a calculated gap, ε∞ and a light band's mass can be far off, and the polarons' values with them."]}, "run_times": {"this_property": ["r²SCAN DFPT Γ-point phonons, permittivity and Born charges with their ground state (4 atoms, 242 k-points, further k-points of its own for the field's response): 30 s on 4 vCPUs (AMD EPYC).", "r²SCAN single point with band energies, 5 runs (4 atoms, 196 k-points): from 5 s (bands at 1 k-point) to 12 s (bands at 393 k-points) on 4 vCPUs (AMD EPYC), summing to 39 s.", "Together these used 4.6 vCPU-minutes."]}}